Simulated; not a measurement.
{"formula": "ZrAuGa", "space_group": "P-6m2", "property": "surface energy and work function", "of": {"face": "(1 0 -1 1)", "terminations": ["half a plane of Au, with Ga at 1.35 Å beneath it as cut", "half a plane of Au, with Zr at 0.15 Å beneath it as cut"]}, "method": {"name": "r²SCAN on a slab", "program": "dft", "known_error": "In our r²SCAN tests, work functions were 0.2 eV too low on average and up to 0.7 (37 faces of 16 crystals), and five elements' mean surface energies within 21% of measurement; compounds' are untested."}, "notes": ["The surface stress is rough: in our test on one face of a metal, it went from 0.8 to 1.9 N/m with the mesh and the thickness.", "The cut leaves half of one plane on each side, and a face that ends in a whole plane can have very different values.", "The cut breaks 17.8 Zr–Au (2.89 to 3.18 Å), 14.8 Zr–Ga (2.89 to 3.18 Å), 7.4 Au–Ga (2.56 Å), 3.0 Zr–Zr (3.40 Å) and 1.5 Au–Au (2.88 Å) bonds per nm², for the two new faces together.", "The slab's two sides differ, so its energy and stress are their means, and any pair of numbers is in the order of the terminations.", "The slab is bare and stoichiometric. A learned potential (PET-OMat) chose its cut and starting positions, from which r²SCAN relaxed it, with its middle held. A reconstruction may have been missed, and no other thickness was tried.", "The values leave out spin–orbit coupling."], "caution": "The crystal's structure or ground state is in some doubt; see the notes after the results.", "values": {"mean_surface_energy_J_per_m2": 1.78, "work_function_eV": [4.0, 3.99], "mean_tensile_surface_stress_averaged_over_directions_N_per_m": 0.9, "outer_atoms_move_out_from_slab_middle_A": [{"Au": -0.35}, {"Au": -0.22}]}, "structure": {"cell": {"a": 4.344, "c": 6.795}, "sites": [["Zr", "1a", 0, 0, 0], ["Zr", "1b", 0, 0, 0.5], ["Au", "2h", "1/3", "2/3", 0.2119], ["Ga", "2i", "2/3", "1/3", 0.2888]], "relaxed_in": "r²SCAN", "starting_structure": "a calculated one from the Materials Project", "slab": {"atoms": 60, "thickness_A": 16.5, "surface_cell": {"a": 8.07, "b": 8.69, "gamma": 105.6}}}, "ground_state": {"method": "r²SCAN", "program": "dft", "energy_above_hull_meV_per_atom": 0, "magnetic_order": "none"}, "notes_on_the_results": {"notes": ["Another cut of this face gives 1.78 J/m², as the mean of its two sides.", "The remaining notes are on the crystal's structure and ground state.", "Learned potentials relaxed some other structures of this formula and put them higher, and DFT didn't calculate them, so one may still be lower."]}, "run_times": {"this_property": ["The learned potential PET-OMat, first guess at the structure, which DFT may not use (6 atoms): 15 s on 4 vCPUs (AMD EPYC).", "The learned potential PET-OMat, screening and relaxations of candidate slabs, 4 runs (at most 112 atoms): from 26 s (1 face) to 3.8 min (12 faces) on 16 vCPUs, summing to 6.2 min.", "r²SCAN relaxation in a fixed cell (12 atoms, 81 k-points, cell with vacuum, 5 steps): 25 s on 4 vCPUs (AMD EPYC 9R45).", "r²SCAN relaxation in a fixed cell, 5 runs (cell with vacuum): from 50 s (24 atoms, 54 k-points, 5 steps) to 6.1 min (60 atoms, 25 k-points, 7 steps) on 16 vCPUs (AMD EPYC), summing to 13 min.", "r²SCAN single point, 4 runs: from 17 s (6 atoms, 1,690 k-points) to 2.5 min (6 atoms, 1,820 k-points) on 4 vCPUs, summing to 5.1 min.", "r²SCAN single point, 8 runs: from 41 s (12 atoms, 1,040 k-points) to 4.5 min (60 atoms, 49 k-points, cell with vacuum) on 16 vCPUs (AMD EPYC), summing to 13 min.", "Together these used 9.0 vCPU-hours.", "These runs were for 6 cuts of its faces together."]}}